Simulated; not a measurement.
{"formula": "HfZrGa6", "space_group": "P4/mmm", "property": "plasma frequency and Fermi velocity", "method": {"name": "r²SCAN", "program": "The DFT code and BoltzTraP2 26.3.1", "known_error": "In our tests on 28 metals, its plasma frequencies missed the measured ones by 13% in the median and were mostly too high, most of all in the magnets Fe and FeSn, at 1.7 and 2.6 times the measured."}, "notes": ["BoltzTraP2 interpolated the bands from 369 irreducible k-points. The sums over the Fermi surface are at 300 K, without spin–orbit coupling. The plasma frequency is Drude's, unscreened. All electrons are taken to have one mean free path λ, which isn't calculated. Correlations that make electrons heavier are left out."], "structure": {"cell": {"a": 4.067, "c": 8.217}, "sites": [["Hf", "1a", 0, 0, 0], ["Zr", "1b", 0, 0, 0.5], ["Ga", "1c", 0.5, 0.5, 0], ["Ga", "1d", 0.5, 0.5, 0.5], ["Ga", "4i", 0, 0.5, 0.2478]], "relaxed_in": "r²SCAN", "starting_structure": "a calculated one from the Alexandria database"}, "values": {"plasma_frequency_eV": 7.57, "rms_fermi_velocity_1e5_m_per_s": 9.99, "resistivity_times_mean_free_path_1e-16_ohm_m2": 9.24, "lowest_plasma_frequency_eV": 7.51, "highest_plasma_frequency_eV": 7.69, "resistivity_times_mean_free_path_along_best_axis_1e-16_ohm_m2": 8.97, "resistivity_times_mean_free_path_along_worst_axis_1e-16_ohm_m2": 9.38}, "ground_state": {"method": "r²SCAN", "program": "dft", "energy_above_hull_meV_per_atom": 47, "magnetic_order": "none"}, "notes_on_the_results": {"notes": ["The plasma frequency is 7.51 eV in the ab plane and 7.69 along c, with a root mean square of 7.57. On their own k-mesh, these sums have 0.37 states per eV and atom at the Fermi level.", "The resistivity times λ is 9.38 × 10⁻¹⁶ Ω m² in the ab plane and 8.97 along c, with a harmonic mean of 9.24."]}, "run_times": {"this_property": ["r²SCAN single point with band energies, 2 runs (8 atoms, 384 k-points): 13 s (bands at 65 k-points) and 16 s (bands at 160 k-points) on 4 vCPUs (AMD EPYC).", "r²SCAN single point with band energies, 3 runs (8 atoms, 384 k-points): from 10 s to 10 s (both of those: bands at 320 k-points) on 16 vCPUs (AMD EPYC), summing to 30 s.", "BoltzTraP2, band interpolation and Boltzmann transport, 3 runs (8 atoms, 5 bands): from 14 s (65 irreducible k-points) to 18 s (160 irreducible k-points) on 4 vCPUs (AMD EPYC), summing to 49 s.", "Together these used 13 vCPU-minutes."]}}